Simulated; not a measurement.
{"material": "amorphous Nb₂O₅", "defect": "Al in place of Nb", "method": "These results are calculated by density functional theory, in the hybrid HSE06 unless a key names another functional. The film is modelled by 6 periodic cells, with no surface, which were chosen from 8 for a low energy and a wide gap. First the learned potential PET-MAD-S 1.6 quenched them from the melt at about 60 K/ps, with springs to keep hot anions from pairing. r²SCAN then aged each by keeping whichever of over 100 local disturbances lowered it, and r²SCAN+rVV10 relaxed it to zero stress. Plain r²SCAN then relaxed its atoms once more. Each site is a random Nb atom of a cell. The film only relaxes about the defect, and isn't melted or annealed with it, so an impurity that was there during growth may be bonded otherwise. Our plane-wave PAW DFT code relaxed each charge at fixed volume and spin, first in r²SCAN (500 eV) from distorted starts and from the neighbouring charges' structures, and then in HSE06 (450 eV) from the best of those, at Γ. Spin–orbit coupling and zero-point motion are left out. Charged cells have Kumagai and Oba's correction, and vertical levels that of Gake et al., both in our own code, with the film's dielectric constants from perturbation theory in r²SCAN, at Γ in one to three of its cells.", "known_error": "In our tests, mostly on vacancies, H and main-group guests in oxides and nitrides, a site's thermodynamic level in HSE06 moved by 0.05 eV in VASP at the same structures (root mean square), by 0.2 in a cell four times as large, and by 0.2 with 60% more starts, which moved a mean of six sites by 0.1. Most hardly moved, and a few by 1 eV or more. Those starts moved HSE06's vertical levels by 0.4 eV, and formation energies in both HSE06 and r²SCAN by 0.2, apart from two sites in Si₃N₄. Where we compared them, HSE06's gaps of such cells lay from about 1.5 eV under measured ones (SiO₂ and AlN) to about 1 over (Nb₂O₅), so whether a level near an edge is in a real film's gap isn't settled.", "check_against_measurements": "In HSE06, eleven vertical levels in amorphous oxides were 0.9 eV from measured absorption, photoemission and detrapping energies (root mean square), which misses our bar of 0.6, though an absorption also has the attraction that these leave out. The error in a change was 1.2 eV, against 2.1 for predicting none. HSE06's thermodynamic levels in two silicate glasses failed against redox potentials in melts: under 80% of pairs were in order, and changes were worse than predicting none. A melt compensates each charge and these cells don't, and the errors follow the defect's charge, by about 1 eV for each unit.", "warnings": ["Some of these results are doubtful; see the notes after them."], "definitions": "A level is the Fermi level at which two relaxed charges are equal in energy, whatever barrier lies between them. A vertical level keeps the atoms of its first charge, and has no attraction between electron and hole. Each method's edges are its own highest filled and lowest empty levels of the same cell with nothing added. They can be tail states, and they and the film's own traps can lie on the miscoordinated atoms that a fast quench leaves. U is the level at which a charge gains an electron less that at which it loses one. It is given only at sites where every carrier is on or beside the defect, and the spin on the Al changes in both steps with no bond between anions made or broken, so its mean needn't be the difference of the mean levels. A carrier counts as spread if under about half of it lies in a sphere of 15 atoms' volume. So small a cell can't hold a shallow, hydrogen-like state. A state with no unpaired electron is spin-restricted. Each method has its own state of each charge, which is the lowest that it found, except that one with a spread carrier has to be 0.7 eV lower to count, and one with a carrier trapped elsewhere 0.5 eV. Charges that weren't tried can be lower, as the film itself can trap further carriers. A bond is any contact within 0.45 Å of the covalent radii's sum that no third atom bridges at over 80°. Formation energies have the Fermi level at the method's own valence edge, and exchange atoms with fcc Al and bcc Nb. They leave out what the glass itself gained, where undoing the defect shows a gain. If the Al held all the change, its formal valence would be the charge plus 5. An atom's spin or share is that in its Voronoi cell.", "charges_tried": ["0", "−1", "−2"], "site": "2 of 6", "place_angstrom": [1.95, 8.01, 8.81], "bonds_of_the_Nb_that_was_there_in_r2scan": "O at 1.84, O at 1.85, O at 1.88, O at 1.88, O at 2.48 Å", "the_host_cells_atoms_by_number_of_bonds_in_r2scan": {"Nb": {"4": 1, "5": 5, "6": 20, "7": 4}, "O": {"2": 50, "3": 23, "4": 2}}, "structure_before_relaxing_made_from_the_r2scan_host": {"lattice_angstrom": [[11.391, -0.51, 0.042], [-0.488, 11.584, 0.526], [0.043, 0.534, 10.915]], "positions_angstrom": {"Nb1": [5.26, 10.96, 2.83], "Nb2": [8.76, 9.0, 11.28], "Nb3": [6.69, 5.4, 1.23], "Nb4": [4.83, 7.76, 6.17], "Nb5": [0.37, 0.76, 4.22], "Nb6": [-0.12, 10.13, 8.88], "Nb7": [10.24, 8.6, 3.94], "Nb8": [6.65, 6.08, 8.39], "Nb9": [3.52, 9.68, 0.13], "Nb10": [10.43, 5.07, 1.25], "Nb11": [1.67, 3.04, 1.54], "Nb12": [6.79, 10.19, 5.58], "Nb13": [8.67, 8.37, 7.57], "Nb14": [6.38, 10.34, 8.86], "Nb15": [2.92, 10.44, 4.98], "Nb16": [6.58, 2.56, 7.84], "Nb17": [9.64, 4.57, 8.52], "Nb18": [7.45, 6.84, 4.54], "Nb19": [3.63, 2.32, 9.85], "Nb20": [2.87, 5.06, 4.37], "Nb21": [8.82, 2.01, 4.93], "Nb22": [0.56, 8.46, 0.79], "Nb23": [5.5, 2.83, 3.35], "Nb24": [8.36, 11.47, 2.32], "Nb25": [11.1, 1.34, 9.71], "Nb26": [10.67, 5.27, 5.07], "Nb27": [3.59, 5.12, 7.64], "Nb28": [3.33, 1.75, 6.16], "Nb29": [3.07, 6.44, 1.17], "O30": [2.12, 3.67, 3.23], "O31": [10.57, 5.36, 3.07], "O32": [6.5, 6.59, 6.31], "O33": [5.41, 2.52, 9.53], "O34": [3.23, 4.17, 9.18], "O35": [8.13, 2.49, 6.68], "O36": [4.93, 9.71, 1.4], "O37": [3.04, 1.72, 8.12], "O38": [1.25, 2.47, 10.36], "O39": [4.11, 1.92, 4.41], "O40": [6.8, 0.62, 8.24], "O41": [-0.38, 12.03, 8.93], "O42": [7.72, 4.2, 8.6], "O43": [3.11, 11.46, 6.59], "O44": [9.39, 8.85, 9.34], "O45": [6.4, 5.88, 10.19], "O46": [10.06, 7.05, 0.84], "O47": [3.05, 3.86, 6.32], "O48": [1.02, 10.76, 4.89], "O49": [2.6, 4.69, 0.88], "O50": [3.16, 7.76, 10.23], "O51": [10.87, 7.31, 5.12], "O52": [7.07, 10.4, 3.59], "O53": [5.46, 1.19, 2.3], "O54": [9.95, 3.49, 4.77], "O55": [3.2, 8.7, 5.53], "O56": [7.1, 2.83, 4.18], "O57": [0.13, 9.07, 2.55], "O58": [0.27, 8.11, 9.55], "O59": [9.91, 10.48, 4.14], "O60": [1.52, 9.55, 7.83], "O61": [5.31, 2.24, 6.65], "O62": [1.63, 9.46, -0.65], "O63": [8.53, 4.79, 1.21], "O64": [10.33, 0.9, 5.34], "O65": [8.23, 8.64, 5.63], "O66": [2.51, 8.48, 1.42], "O67": [8.92, 9.64, 1.8], "O68": [7.43, 10.2, 10.33], "O69": [8.78, 7.67, 3.35], "O70": [0.76, 1.55, 2.6], "O71": [7.28, 0.09, 0.97], "O72": [0.87, 6.56, 0.96], "O73": [1.09, 5.4, 5.1], "O74": [6.99, 8.11, 8.61], "O75": [4.61, 4.4, 3.96], "O76": [5.0, 10.75, 4.81], "O77": [10.25, 2.72, 8.81], "O78": [8.63, 6.44, 7.97], "O79": [8.7, 5.75, 5.27], "O80": [7.81, 10.2, 7.48], "O81": [2.1, 6.42, 7.87], "O82": [5.89, 3.76, 1.67], "O83": [7.66, 0.34, 5.22], "O84": [1.57, 1.62, 5.44], "O85": [11.38, 3.4, 1.16], "O86": [4.6, 9.93, 9.5], "O87": [5.85, 8.23, 4.63], "O88": [6.75, 5.88, 3.15], "O89": [10.29, 5.29, 10.01], "O90": [3.28, 10.69, 3.16], "O91": [3.26, 12.01, 11.03], "O92": [10.66, 4.99, 7.04], "O93": [3.22, 2.21, 0.83], "O94": [5.49, 4.56, 7.73], "O95": [4.72, 6.9, 8.0], "O96": [9.01, 1.27, 3.03], "O97": [2.77, 6.39, 3.11], "O98": [7.49, 7.8, 11.74], "O99": [4.89, 6.36, 1.27], "O100": [3.78, 6.2, 5.74], "O101": [10.0, 0.47, 0.26], "O102": [10.79, 9.83, 10.94], "O103": [10.41, 9.2, 7.25], "O104": [5.49, 9.49, 6.96], "Al105": [1.95, 8.01, 8.81]}}, "gap_in_hse06_ev": 4.24, "gap_in_r2scan_ev": 3.14, "levels": [{"charges": "0/−1", "above_valence_edge_in_hse06_ev": 2.61, "below_conduction_edge_in_hse06_ev": 1.63, "above_valence_edge_in_r2scan_ev": 1.68, "notes_on_hse06": ["Here the spin changes on the atoms beside the Al, and hardly on the Al itself."]}, {"charges": "−1/−2", "above_valence_edge_in_hse06_ev": 1.25, "below_conduction_edge_in_hse06_ev": 2.99, "above_valence_edge_in_r2scan_ev": 0.53, "notes_on_hse06": ["Here the spin changes on the atoms beside the Al, and hardly on the Al itself."]}, {"charges": "0/−2", "above_valence_edge_in_hse06_ev": 1.93, "below_conduction_edge_in_hse06_ev": 2.31, "above_valence_edge_in_r2scan_ev": 1.11}], "vertical_levels": [{"from_charge": "−1", "to_charge": "−2", "above_valence_edge_in_hse06_ev": 3.04, "below_conduction_edge_in_hse06_ev": 1.2}], "states_in_hse06": [{"charge": "0", "unpaired_electrons": 0, "carriers": "on or beside the defect", "lowest_of_the_charges_tried_at_fermi_levels": "below 1.93 eV", "formation_energy_in_r2scan_ev": 2.21, "bonds_of_the_added_Al": "O at 1.72, O at 1.74, O at 1.77, O at 1.87 Å", "new_bonds_between_anions": ["O60–O62 at 1.45 Å"], "unpaired_electrons_tried_in_either_method": [0, 2], "starts": {"HSE06": 2, "r²SCAN": 17}, "largest_force_ev_per_angstrom": 0.017, "relaxed_positions_of_atoms_that_moved_over_0.15_angstrom": {"Nb2": [8.61, 8.96, 11.32], "Nb7": [10.15, 8.51, 4.18], "Nb13": [8.77, 8.37, 7.7], "Nb20": [2.94, 5.2, 4.33], "Nb22": [0.4, 8.46, 1.0], "O44": [9.49, 8.9, 9.47], "O48": [1.13, 10.84, 4.95], "O49": [2.54, 4.71, 0.71], "O50": [3.18, 7.95, 10.26], "O51": [10.84, 7.16, 5.24], "O57": [0.02, 8.93, 2.78], "O58": [0.49, 8.38, 9.8], "O59": [10.01, 10.4, 4.27], "O60": [1.87, 9.46, 8.08], "O62": [1.96, 9.88, -1.75], "O65": [8.33, 8.54, 5.7], "O66": [2.31, 8.67, 1.21], "O73": [1.09, 5.33, 4.96], "O81": [2.2, 6.42, 8.06], "O86": [4.76, 9.96, 9.47], "O91": [3.09, 11.91, 10.91], "O98": [7.3, 7.89, 11.8], "O102": [11.28, 9.97, 11.02], "O103": [10.58, 9.04, 7.34], "Al105": [1.97, 7.84, 9.0]}}, {"charge": "−1", "unpaired_electrons": 1, "carriers": "on or beside the defect", "formation_energy_in_r2scan_ev": 3.9, "correction_included_in_hse06_ev": 0.22, "bonds_of_the_added_Al": "O at 1.73, O at 1.75, O at 1.78, O at 1.84 Å", "atoms_with_most_spin": [{"atom": "O60", "spin": 0.74, "from_the_added_atom_angstrom": 1.8, "bonds": "Al at 1.84, Nb at 2.08 Å"}, {"atom": "O62", "spin": 0.25, "from_the_added_atom_angstrom": 2.7, "bonds": "Nb at 2.07, Nb at 2.13, Nb at 2.16 Å"}], "other_minima": [{"uncorrected_energy_over_this_in_hse06_ev": -0.23, "unpaired_electrons": 1, "carriers": "some trapped elsewhere in the film"}, {"uncorrected_energy_over_this_in_hse06_ev": 0.33, "unpaired_electrons": 1}], "unpaired_electrons_tried_in_either_method": [1], "starts": {"HSE06": 4, "r²SCAN": 12}, "largest_force_ev_per_angstrom": 0.036, "relaxed_positions_of_atoms_that_moved_over_0.15_angstrom": {"O58": [0.29, 8.17, 9.7], "O59": [10.03, 10.39, 4.22], "O60": [1.65, 9.44, 8.09], "O62": [1.61, 9.62, -0.76], "O103": [10.51, 9.04, 7.33], "Al105": [1.84, 7.81, 8.92]}}, {"charge": "−2", "unpaired_electrons": 0, "lowest_of_the_charges_tried_at_fermi_levels": "above 1.93 eV", "formation_energy_in_r2scan_ev": 4.43, "correction_included_in_hse06_ev": 0.53, "bonds_of_the_added_Al": "O at 1.74, O at 1.77, O at 1.78, O at 1.79 Å", "unpaired_electrons_tried_in_either_method": [0, 2], "starts": {"HSE06": 2, "r²SCAN": 9}, "largest_force_ev_per_angstrom": 0.035, "relaxed_positions_of_atoms_that_moved_over_0.15_angstrom": {"O50": [3.04, 7.95, 10.23], "O58": [0.34, 8.24, 9.75], "O60": [1.51, 9.44, 8.03], "O62": [1.59, 9.73, -0.41], "O81": [2.18, 6.43, 8.05], "O91": [3.4, 12.02, 10.96]}}], "notes_on_the_results": {"warnings": ["A later check found that this learned potential's quench tends to leave Nb₂O₅ too open. We haven't tested how that affects the defects."]}}